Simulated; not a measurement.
{"material": "amorphous Al₀.₇Be₀.₃O₁.₃₅ on 4H-SiC", "family": "amorphous insulators on GaN and silicon carbide", "design": {"channel": "4H-SiC", "host": "Al", "guest": "Be", "share": 0.3, "nitrogen": 0}, "what": "one periodic stack of amorphous Al₀.₇Be₀.₃O₁.₃₅ and 4H-SiC(0001), with two interfaces", "formula": "Al36Be15C120H24O81Si120", "method": "Quenched from the melt with the learned potential PET-MAD, and partly relaxed in r²SCAN with the channel's inner planes held. The barriers use this stack's line-up, HSE06 edges for the channel, and dielectric-dependent PBE0 edges for the vibrating glass. The channel is two mirrored halves, whose backs are capped with hydrogen and face each other across a gap.", "check_against_measurements": {"summary": "Barriers for holes were compared with 18 photoemission values from three groups, mostly of simple oxides on GaN. A change of insulator within one group's values was 0.63 eV off, against 1.03 eV for predicting no change, but among the metal oxides alone it was hardly better than predicting no change. Barriers for electrons failed the same check (1.6 eV off, no better than no change), and oxynitrides, the interface's own dipole and the other properties are unchecked.", "properties": {"barrier for holes": {"bar": "missed, with an error in a change of 0.63 eV, where 0.5 was allowed and predicting no change gives 1.03", "least_change_taken_as_resolved": "0.65 eV"}}, "failed": {"barrier for electrons": "an error in a change of 1.63 eV, against a bar of 0.50 and 1.60 for predicting no change"}}, "known_limit": "Against 12 measured cases on GaN and SiC, ten of this method's conduction edges were within about 0.8 eV, as often high as low. MgO's was about 3 eV too low, and that of an oxide of Al and Ti 1.5 eV too high. So a change in the barrier for electrons between insulators was no better than predicting none.", "caveats": ["By our own rule, a cell is partly crystallised if its cations' strongest Bragg peak is over half a perfect crystal's. Glassy ones have 0.15 to 0.4 of it, and some lie between.", "The hybrid's gaps of these glasses can miss those of real films by about 2 eV either way. Silica's is 9.9 eV against a measured 8.9 (Afanas'ev and Stesmans, 2000), and MgO's barriers on GaN are 2.3 eV for holes and 0.1 for electrons, against a measured 1.2 and 2.8 (Supardan and colleagues, 2019)."], "against_photoemission": "This very pair wasn't compared. In the check's Al₂O₃ on 4H-SiC, the insulator's conduction edge over the channel's valence edge is 0.82 eV below one group's measured value, and the barrier for holes is 0.71 eV above one group's measured value. This design may miss by another amount.", "quench_ps": 13.8, "partly_crystallised": false, "strongest_bragg_peak_of_the_cations": 0.431, "barriers_ev": {"electrons": 1.95, "holes": 2.381}, "r2scan_gap_at_one_k_point_ev": 2.628, "largest_force_left_ev_angstrom": 0.108, "structure_from_learned_potential": {"lattice_angstrom": [[9.228, 5.328, 0.0], [-9.228, 5.328, 0.0], [0.0, 0.0, 44.724]], "sites_fractional": [["Si", 0.9963, 0.4978, 0.614], ["Si", 0.1641, 0.8432, 0.6148], ["Si", 0.9976, 0.0041, 0.611], ["Si", 0.1669, 0.3379, 0.6133], ["Si", 0.3344, 0.6702, 0.6114], ["Si", 0.3321, 0.1748, 0.6115], ["Si", 0.5006, 0.5065, 0.6118], ["Si", 0.6668, 0.839, 0.6135], ["Si", 0.4951, 0.0047, 0.6123], ["Si", 0.6703, 0.3339, 0.6112], ["Si", 0.8233, 0.6624, 0.6139], ["Si", 0.8317, 0.1644, 0.6131], ["C", 0.1639, 0.6707, 0.6013], ["C", 0.3294, 0.0046, 0.5985], ["C", 0.1654, 0.1713, 0.5985], ["C", 0.3324, 0.5022, 0.598], ["C", 0.4999, 0.8387, 0.5992], ["C", 0.5034, 0.3387, 0.5987], ["C", 0.6645, 0.6719, 0.5985], ["C", 0.8311, 0.0005, 0.598], ["C", 0.6655, 0.1659, 0.5983], ["C", 0.8341, 0.5016, 0.599], ["C", 0.9948, 0.8326, 0.6], ["C", 0.999, 0.3342, 0.5993], ["Si", 0.1656, 0.6674, 0.5572], ["Si", 0.3322, 0.0005, 0.5563], ["Si", 0.1664, 0.1677, 0.5562], ["Si", 0.333, 0.5001, 0.5561], ["Si", 0.5004, 0.8344, 0.5565], ["Si", 0.5008, 0.3343, 0.5562], ["Si", 0.6665, 0.6679, 0.5564], ["Si", 0.8325, 0.9997, 0.5561], ["Si", 0.6665, 0.1662, 0.5562], ["Si", 0.8338, 0.5003, 0.5565], ["Si", 0.999, 0.8326, 0.557], ["Si", 0.9999, 0.3335, 0.5568], ["C", 0.1667, 0.5, 0.5425], ["C", 0.3333, 0.8333, 0.5425], ["C", 0.1667, 1.0, 0.5425], ["C", 0.3333, 0.3333, 0.5425], ["C", 0.5, 0.6667, 0.5425], ["C", 0.5, 0.1667, 0.5425], ["C", 0.6667, 0.5, 0.5425], ["C", 0.8333, 0.8333, 0.5425], ["C", 0.6667, 1.0, 0.5425], ["C", 0.8333, 0.3333, 0.5425], ["C", 0.0, 0.6667, 0.5425], ["C", 0.0, 0.1667, 0.5425], ["Si", 0.1667, 0.5, 0.5002], ["Si", 0.3333, 0.8333, 0.5002], ["Si", 0.1667, 1.0, 0.5002], ["Si", 0.3333, 0.3333, 0.5002], ["Si", 0.5, 0.6667, 0.5002], ["Si", 0.5, 0.1667, 0.5002], ["Si", 0.6667, 0.5, 0.5002], ["Si", 0.8333, 0.8333, 0.5002], ["Si", 0.6667, 1.0, 0.5002], ["Si", 0.8333, 0.3333, 0.5002], ["Si", 0.0, 0.6667, 0.5002], ["Si", 0.0, 0.1667, 0.5002], ["C", 0.1667, 0.6667, 0.486], ["C", 0.3333, 0.0, 0.486], ["C", 0.1667, 0.1667, 0.486], ["C", 0.3333, 0.5, 0.486], ["C", 0.5, 0.8333, 0.486], ["C", 0.5, 0.3333, 0.486], ["C", 0.6667, 0.6667, 0.486], ["C", 0.8333, 0.0, 0.486], ["C", 0.6667, 0.1667, 0.486], ["C", 0.8333, 0.5, 0.486], ["C", 0.0, 0.8333, 0.486], ["C", 0.0, 0.3333, 0.486], ["Si", 0.1667, 0.6667, 0.4438], ["Si", 0.3333, 0.0, 0.4438], ["Si", 0.1667, 0.1667, 0.4438], ["Si", 0.3333, 0.5, 0.4438], ["Si", 0.5, 0.8333, 0.4438], ["Si", 0.5, 0.3333, 0.4438], ["Si", 0.6667, 0.6667, 0.4438], ["Si", 0.8333, 0.0, 0.4438], ["Si", 0.6667, 0.1667, 0.4438], ["Si", 0.8333, 0.5, 0.4438], ["Si", 0.0, 0.8333, 0.4438], ["Si", 0.0, 0.3333, 0.4438], ["C", 1.0, 0.5, 0.4299], ["C", 0.1667, 0.8333, 0.4299], ["C", 0.0, 0.0, 0.4299], ["C", 0.1667, 0.3333, 0.4299], ["C", 0.3333, 0.6667, 0.4299], ["C", 0.3333, 0.1667, 0.4299], ["C", 0.5, 0.5, 0.4299], ["C", 0.6667, 0.8333, 0.4299], ["C", 0.5, 1.0, 0.4299], ["C", 0.6667, 0.3333, 0.4299], ["C", 0.8333, 0.6667, 0.4299], ["C", 0.8333, 0.1667, 0.4299], ["Si", 1.0, 0.5, 0.3876], ["Si", 0.1667, 0.8333, 0.3876], ["Si", 0.0, 0.0, 0.3876], ["Si", 0.1667, 0.3333, 0.3876], ["Si", 0.3333, 0.6667, 0.3876], ["Si", 0.3333, 0.1667, 0.3876], ["Si", 0.5, 0.5, 0.3876], ["Si", 0.6667, 0.8333, 0.3876], ["Si", 0.5, 1.0, 0.3876], ["Si", 0.6667, 0.3333, 0.3876], ["Si", 0.8333, 0.6667, 0.3876], ["Si", 0.8333, 0.1667, 0.3876], ["C", 0.1667, 0.6667, 0.3735], ["C", 0.3333, 0.0, 0.3735], ["C", 0.1667, 0.1667, 0.3735], ["C", 0.3333, 0.5, 0.3735], ["C", 0.5, 0.8333, 0.3735], ["C", 0.5, 0.3333, 0.3735], ["C", 0.6667, 0.6667, 0.3735], ["C", 0.8333, 0.0, 0.3735], ["C", 0.6667, 0.1667, 0.3735], ["C", 0.8333, 0.5, 0.3735], ["C", 0.0, 0.8333, 0.3735], ["C", 0.0, 0.3333, 0.3735], ["H", 0.1667, 0.6667, 0.3495], ["H", 0.3333, 0.0, 0.3495], ["H", 0.1667, 0.1667, 0.3495], ["H", 0.3333, 0.5, 0.3495], ["H", 0.5, 0.8333, 0.3495], ["H", 0.5, 0.3333, 0.3495], ["H", 0.6667, 0.6667, 0.3495], ["H", 0.8333, 0.0, 0.3495], ["H", 0.6667, 0.1667, 0.3495], ["H", 0.8333, 0.5, 0.3495], ["H", 0.0, 0.8333, 0.3495], ["H", 0.0, 0.3333, 0.3495], ["Si", 0.9976, 0.4999, 0.9986], ["Si", 0.167, 0.8351, 0.9994], ["Si", 0.9997, 0.9996, 0.0004], ["Si", 0.1669, 0.3403, 0.9998], ["Si", 0.3383, 0.6714, 0.9996], ["Si", 0.3329, 0.1661, 0.0017], ["Si", 0.499, 0.4978, 0.0005], ["Si", 0.667, 0.8341, 0.9996], ["Si", 0.5046, 0.0, 0.9996], ["Si", 0.6626, 0.3285, 0.0004], ["Si", 0.8317, 0.6695, 0.9987], ["Si", 0.8302, 0.173, 0.9998], ["C", 0.1676, 0.6675, 0.0125], ["C", 0.3361, 0.0005, 0.0137], ["C", 0.166, 0.1694, 0.0131], ["C", 0.3341, 0.5026, 0.0139], ["C", 0.5021, 0.8347, 0.0141], ["C", 0.4989, 0.3321, 0.0149], ["C", 0.6648, 0.6671, 0.0137], ["C", 0.8333, 0.0029, 0.0127], ["C", 0.6646, 0.1662, 0.0152], ["C", 0.8301, 0.5, 0.0124], ["C", 0.9998, 0.8337, 0.0144], ["C", 0.9995, 0.3346, 0.0142], ["Si", 0.1667, 0.6667, 0.0556], ["Si", 0.3342, 1.0, 0.0562], ["Si", 0.1662, 0.1672, 0.0562], ["Si", 0.3333, 0.5007, 0.0563], ["Si", 0.5004, 0.8335, 0.0564], ["Si", 0.5001, 0.3331, 0.0568], ["Si", 0.6664, 0.6669, 0.0561], ["Si", 0.8333, 0.0005, 0.0559], ["Si", 0.6662, 0.1666, 0.0567], ["Si", 0.8328, 0.5002, 0.0556], ["Si", 0.9997, 0.833, 0.0562], ["Si", 0.9999, 0.3336, 0.0562], ["C", 0.1667, 0.5, 0.0703], ["C", 0.3333, 0.8333, 0.0703], ["C", 0.1667, 1.0, 0.0703], ["C", 0.3333, 0.3333, 0.0703], ["C", 0.5, 0.6667, 0.0703], ["C", 0.5, 0.1667, 0.0703], ["C", 0.6667, 0.5, 0.0703], ["C", 0.8333, 0.8333, 0.0703], ["C", 0.6667, 1.0, 0.0703], ["C", 0.8333, 0.3333, 0.0703], ["C", 0.0, 0.6667, 0.0703], ["C", 0.0, 0.1667, 0.0703], ["Si", 0.1667, 0.5, 0.1126], ["Si", 0.3333, 0.8333, 0.1126], ["Si", 0.1667, 1.0, 0.1126], ["Si", 0.3333, 0.3333, 0.1126], ["Si", 0.5, 0.6667, 0.1126], ["Si", 0.5, 0.1667, 0.1126], ["Si", 0.6667, 0.5, 0.1126], ["Si", 0.8333, 0.8333, 0.1126], ["Si", 0.6667, 1.0, 0.1126], ["Si", 0.8333, 0.3333, 0.1126], ["Si", 0.0, 0.6667, 0.1126], ["Si", 0.0, 0.1667, 0.1126], ["C", 0.1667, 0.6667, 0.1267], ["C", 0.3333, 0.0, 0.1267], ["C", 0.1667, 0.1667, 0.1267], ["C", 0.3333, 0.5, 0.1267], ["C", 0.5, 0.8333, 0.1267], ["C", 0.5, 0.3333, 0.1267], ["C", 0.6667, 0.6667, 0.1267], ["C", 0.8333, 0.0, 0.1267], ["C", 0.6667, 0.1667, 0.1267], ["C", 0.8333, 0.5, 0.1267], ["C", 0.0, 0.8333, 0.1267], ["C", 0.0, 0.3333, 0.1267], ["Si", 0.1667, 0.6667, 0.1689], ["Si", 0.3333, 0.0, 0.1689], ["Si", 0.1667, 0.1667, 0.1689], ["Si", 0.3333, 0.5, 0.1689], ["Si", 0.5, 0.8333, 0.1689], ["Si", 0.5, 0.3333, 0.1689], ["Si", 0.6667, 0.6667, 0.1689], ["Si", 0.8333, 0.0, 0.1689], ["Si", 0.6667, 0.1667, 0.1689], ["Si", 0.8333, 0.5, 0.1689], ["Si", 0.0, 0.8333, 0.1689], ["Si", 0.0, 0.3333, 0.1689], ["C", 1.0, 0.5, 0.1828], ["C", 0.1667, 0.8333, 0.1828], ["C", 0.0, 0.0, 0.1828], ["C", 0.1667, 0.3333, 0.1828], ["C", 0.3333, 0.6667, 0.1828], ["C", 0.3333, 0.1667, 0.1828], ["C", 0.5, 0.5, 0.1828], ["C", 0.6667, 0.8333, 0.1828], ["C", 0.5, 1.0, 0.1828], ["C", 0.6667, 0.3333, 0.1828], ["C", 0.8333, 0.6667, 0.1828], ["C", 0.8333, 0.1667, 0.1828], ["Si", 1.0, 0.5, 0.2252], ["Si", 0.1667, 0.8333, 0.2252], ["Si", 0.0, 0.0, 0.2252], ["Si", 0.1667, 0.3333, 0.2252], ["Si", 0.3333, 0.6667, 0.2252], ["Si", 0.3333, 0.1667, 0.2252], ["Si", 0.5, 0.5, 0.2252], ["Si", 0.6667, 0.8333, 0.2252], ["Si", 0.5, 1.0, 0.2252], ["Si", 0.6667, 0.3333, 0.2252], ["Si", 0.8333, 0.6667, 0.2252], ["Si", 0.8333, 0.1667, 0.2252], ["C", 0.1667, 0.6667, 0.2393], ["C", 0.3333, 0.0, 0.2393], ["C", 0.1667, 0.1667, 0.2393], ["C", 0.3333, 0.5, 0.2393], ["C", 0.5, 0.8333, 0.2393], ["C", 0.5, 0.3333, 0.2393], ["C", 0.6667, 0.6667, 0.2393], ["C", 0.8333, 0.0, 0.2393], ["C", 0.6667, 0.1667, 0.2393], ["C", 0.8333, 0.5, 0.2393], ["C", 0.0, 0.8333, 0.2393], ["C", 0.0, 0.3333, 0.2393], ["H", 0.1667, 0.6667, 0.2632], ["H", 0.3333, 0.0, 0.2632], ["H", 0.1667, 0.1667, 0.2632], ["H", 0.3333, 0.5, 0.2632], ["H", 0.5, 0.8333, 0.2632], ["H", 0.5, 0.3333, 0.2632], ["H", 0.6667, 0.6667, 0.2632], ["H", 0.8333, 0.0, 0.2632], ["H", 0.6667, 0.1667, 0.2632], ["H", 0.8333, 0.5, 0.2632], ["H", 0.0, 0.8333, 0.2632], ["H", 0.0, 0.3333, 0.2632], ["Al", 0.9258, 0.1789, 0.8814], ["O", 0.0597, 0.4441, 0.7074], ["Al", 0.5835, 0.0024, 0.8881], ["O", 0.6721, 0.84, 0.9618], ["Al", 0.7211, 0.4193, 0.7293], ["O", 0.4168, 0.5459, 0.9137], ["O", 0.4918, 0.3338, 0.9091], ["O", 0.3691, 0.8925, 0.7548], ["O", 0.4799, 0.5174, 0.747], ["O", 0.3334, 0.5189, 0.6898], ["O", 0.4727, 0.8477, 0.6955], ["Al", 0.2147, 0.5301, 0.778], ["O", 0.5157, 0.3564, 0.6873], ["Al", 0.654, 0.5593, 0.6783], ["O", 0.2673, 0.0805, 0.7475], ["O", 0.7483, 0.0715, 0.867], ["O", 0.6837, 0.3941, 0.8632], ["Be", 0.745, 0.6188, 0.7984], ["Al", 0.5488, 0.2376, 0.8835], ["Be", 0.6547, 0.1604, 0.9473], ["O", 0.4827, 0.0655, 0.8648], ["Al", 0.1992, 0.1999, 0.7542], ["O", 0.8952, 0.1419, 0.8171], ["O", 0.137, 0.4916, 0.9162], ["Al", 0.2858, 0.5252, 0.9392], ["O", 0.168, 0.8769, 0.6518], ["Al", 0.1288, 0.515, 0.8775], ["O", 0.0034, 0.9891, 0.9629], ["O", 0.5767, 0.9117, 0.8069], ["O", 0.6281, 0.2946, 0.9635], ["O", 0.9926, 0.4866, 0.963], ["O", 0.1853, 0.3545, 0.6502], ["O", 0.668, 0.8469, 0.6511], ["O", 0.28, 0.8287, 0.8398], ["O", 0.8167, 0.2004, 0.9641], ["O", 0.0729, 0.3884, 0.8012], ["O", 0.8645, 0.8585, 0.9076], ["O", 0.2028, 0.7032, 0.6893], ["O", 0.4152, 0.2865, 0.8472], ["Al", 0.0285, 0.9569, 0.8884], ["O", 0.335, 0.293, 0.7836], ["O", 0.0792, 0.584, 0.7682], ["O", 0.8552, 0.3859, 0.8182], ["Be", 0.1254, 0.7688, 0.8541], ["Al", 0.1718, 0.5267, 0.6735], ["O", 0.3677, 0.0647, 0.8081], ["O", 0.4002, 0.0726, 0.6961], ["O", 0.3672, 0.6582, 0.7988], ["O", 0.3681, 0.6844, 0.9625], ["Al", 0.2871, 0.9689, 0.7743], ["O", 0.8305, 0.1482, 0.649], ["O", 0.8257, 0.6898, 0.963], ["O", 0.5192, 0.842, 0.9114], ["Al", 0.441, 0.8118, 0.7342], ["O", 0.0348, 0.8453, 0.8589], ["O", 0.3421, 0.6704, 0.648], ["O", 0.8424, 0.747, 0.7767], ["O", 0.9862, 0.4732, 0.6515], ["Al", 0.497, 0.7153, 0.6749], ["O", 0.8811, 0.2686, 0.7577], ["Be", 0.0421, 0.9084, 0.6663], ["Be", 0.956, 0.3163, 0.8283], ["O", 0.7778, 0.3222, 0.7026], ["Al", 0.9736, 0.6926, 0.7648], ["Al", 0.3097, 0.1916, 0.8166], ["Al", 0.5719, 0.4571, 0.8416], ["Al", 0.1274, 0.6239, 0.7252], ["O", 0.5897, 0.4941, 0.8017], ["O", 0.6066, 0.6777, 0.6991], ["O", 0.9961, 0.0093, 0.6478], ["Al", 0.9842, 0.2149, 0.7809], ["Be", 0.5176, 0.7904, 0.7845], ["O", 0.4864, 0.4694, 0.9644], ["Al", 0.392, 0.7491, 0.834], ["Be", 0.5223, 0.8466, 0.9469], ["O", 0.8223, 0.499, 0.763], ["O", 0.3449, 0.2019, 0.6482], ["O", 0.2785, 0.2761, 0.7138], ["Be", 0.5842, 0.6699, 0.7346], ["O", 0.4983, 0.5144, 0.6489], ["O", 0.1185, 0.0805, 0.8157], ["O", 0.9424, 0.2056, 0.918], ["Al", 0.9836, 0.93, 0.7909], ["Al", 0.4035, 0.2026, 0.7221], ["O", 0.2934, 0.6227, 0.7394], ["O", 0.5322, 0.9964, 0.9629], ["Al", 0.9045, 0.2703, 0.7175], ["Al", 0.8547, 0.0131, 0.6719], ["Al", 0.4886, 0.3214, 0.9479], ["O", 0.6194, 0.1573, 0.9121], ["O", 0.1742, 0.8573, 0.9636], ["Al", 0.9935, 0.3439, 0.9426], ["O", 0.5526, 0.5663, 0.8692], ["O", 0.5765, 0.7931, 0.7522], ["Al", 0.9147, 0.4203, 0.781], ["O", 0.0304, 0.7209, 0.7276], ["O", 0.1716, 0.3604, 0.7549], ["Be", 0.4922, 0.4117, 0.7719], ["O", 0.6774, 0.3171, 0.6486], ["O", 0.8542, 0.8968, 0.8263], ["O", 0.9381, 0.8627, 0.6915], ["O", 0.8184, 0.6288, 0.8305], ["Al", 0.7168, 0.9629, 0.8333], ["O", 0.013, 0.0783, 0.7655], ["O", 0.1013, 0.8535, 0.7844], ["O", 0.1675, 0.3662, 0.9626], ["Al", 0.3131, 0.4625, 0.728], ["Al", 0.4991, 0.1961, 0.6666], ["Be", 0.8908, 0.7853, 0.8423], ["O", 0.4752, 0.0181, 0.6488], ["Al", 0.8311, 0.8387, 0.9447], ["Al", 0.1734, 0.0032, 0.9466], ["O", 0.0052, 0.3455, 0.8616], ["Al", 0.3424, 0.3592, 0.6726], ["O", 0.0175, 0.0934, 0.8681], ["O", 0.5568, 0.8226, 0.8566], ["Be", 0.8238, 0.3629, 0.6683], ["Be", 0.4827, 0.4664, 0.897], ["Be", 0.9935, 0.0718, 0.8345], ["Be", 0.9154, 0.7281, 0.7075], ["Al", 0.4809, 0.6845, 0.8848], ["O", 0.8908, 0.1145, 0.7039], ["O", 0.328, 0.1651, 0.9636], ["O", 0.0341, 0.6024, 0.8625], ["O", 0.3079, 0.6142, 0.864], ["Al", 0.3378, 0.8908, 0.6787], ["O", 0.5502, 0.3152, 0.7456], ["O", 0.1823, 0.0205, 0.9094], ["O", 0.7913, 0.6338, 0.6492], ["Al", 0.856, 0.4973, 0.8471], ["O", 0.7753, 0.5739, 0.707], ["Be", 0.384, 0.9959, 0.8373]]}, "structure_after_r2scan": {"lattice_angstrom": [[9.228, 5.328, 0.0], [-9.228, 5.328, 0.0], [0.0, 0.0, 44.724]], "sites_fractional": [["Si", 0.9984, 0.4957, 0.6142], ["Si", 0.1657, 0.8399, 0.6144], ["Si", 0.9975, 0.0004, 0.6119], ["Si", 0.1681, 0.3357, 0.6132], ["Si", 0.3355, 0.6676, 0.6116], ["Si", 0.3323, 0.1715, 0.6115], ["Si", 0.5017, 0.5057, 0.6118], ["Si", 0.6675, 0.8373, 0.6132], ["Si", 0.4957, 0.0015, 0.6119], ["Si", 0.67, 0.3311, 0.6114], ["Si", 0.8244, 0.6598, 0.6141], ["Si", 0.8324, 0.1669, 0.6121], ["C", 0.1655, 0.6686, 0.6011], ["C", 0.3305, 0.0027, 0.5982], ["C", 0.1649, 0.1679, 0.5988], ["C", 0.333, 0.5003, 0.5978], ["C", 0.5003, 0.836, 0.599], ["C", 0.5034, 0.3371, 0.5989], ["C", 0.6661, 0.6708, 0.5984], ["C", 0.8325, 0.0011, 0.5985], ["C", 0.6653, 0.1641, 0.5977], ["C", 0.8348, 0.4992, 0.5992], ["C", 0.9956, 0.8306, 0.6001], ["C", 0.0006, 0.3331, 0.5988], ["Si", 0.1658, 0.6669, 0.5573], ["Si", 0.3325, 0.0003, 0.5563], ["Si", 0.1662, 0.167, 0.5564], ["Si", 0.3331, 0.4998, 0.5562], ["Si", 0.5005, 0.8339, 0.5565], ["Si", 0.501, 0.3342, 0.5564], ["Si", 0.6666, 0.6677, 0.5565], ["Si", 0.8328, 0.9999, 0.5563], ["Si", 0.6663, 0.1658, 0.556], ["Si", 0.834, 0.4998, 0.5567], ["Si", 0.999, 0.8323, 0.5571], ["Si", 0.0004, 0.3333, 0.5566], ["C", 0.1667, 0.5, 0.5425], ["C", 0.3333, 0.8333, 0.5425], ["C", 0.1667, 1.0, 0.5425], ["C", 0.3333, 0.3333, 0.5425], ["C", 0.5, 0.6667, 0.5425], ["C", 0.5, 0.1667, 0.5425], ["C", 0.6667, 0.5, 0.5425], ["C", 0.8333, 0.8333, 0.5425], ["C", 0.6667, 1.0, 0.5425], ["C", 0.8333, 0.3333, 0.5425], ["C", 0.0, 0.6667, 0.5425], ["C", 0.0, 0.1667, 0.5425], ["Si", 0.1667, 0.5, 0.5002], ["Si", 0.3333, 0.8333, 0.5002], ["Si", 0.1667, 1.0, 0.5002], ["Si", 0.3333, 0.3333, 0.5002], ["Si", 0.5, 0.6667, 0.5002], ["Si", 0.5, 0.1667, 0.5002], ["Si", 0.6667, 0.5, 0.5002], ["Si", 0.8333, 0.8333, 0.5002], ["Si", 0.6667, 1.0, 0.5002], ["Si", 0.8333, 0.3333, 0.5002], ["Si", 0.0, 0.6667, 0.5002], ["Si", 0.0, 0.1667, 0.5002], ["C", 0.1667, 0.6667, 0.486], ["C", 0.3333, 0.0, 0.486], ["C", 0.1667, 0.1667, 0.486], ["C", 0.3333, 0.5, 0.486], ["C", 0.5, 0.8333, 0.486], ["C", 0.5, 0.3333, 0.486], ["C", 0.6667, 0.6667, 0.486], ["C", 0.8333, 0.0, 0.486], ["C", 0.6667, 0.1667, 0.486], ["C", 0.8333, 0.5, 0.486], ["C", 0.0, 0.8333, 0.486], ["C", 0.0, 0.3333, 0.486], ["Si", 0.1667, 0.6667, 0.4438], ["Si", 0.3333, 0.0, 0.4438], ["Si", 0.1667, 0.1667, 0.4438], ["Si", 0.3333, 0.5, 0.4438], ["Si", 0.5, 0.8333, 0.4438], ["Si", 0.5, 0.3333, 0.4438], ["Si", 0.6667, 0.6667, 0.4438], ["Si", 0.8333, 0.0, 0.4438], ["Si", 0.6667, 0.1667, 0.4438], ["Si", 0.8333, 0.5, 0.4438], ["Si", 0.0, 0.8333, 0.4438], ["Si", 0.0, 0.3333, 0.4438], ["C", 1.0, 0.5, 0.4299], ["C", 0.1667, 0.8333, 0.4299], ["C", 0.0, 0.0, 0.4299], ["C", 0.1667, 0.3333, 0.4299], ["C", 0.3333, 0.6667, 0.4299], ["C", 0.3333, 0.1667, 0.4299], ["C", 0.5, 0.5, 0.4299], ["C", 0.6667, 0.8333, 0.4299], ["C", 0.5, 1.0, 0.4299], ["C", 0.6667, 0.3333, 0.4299], ["C", 0.8333, 0.6667, 0.4299], ["C", 0.8333, 0.1667, 0.4299], ["Si", 1.0, 0.5, 0.3876], ["Si", 0.1667, 0.8333, 0.3876], ["Si", 0.0, 0.0, 0.3876], ["Si", 0.1667, 0.3333, 0.3876], ["Si", 0.3333, 0.6667, 0.3876], ["Si", 0.3333, 0.1667, 0.3876], ["Si", 0.5, 0.5, 0.3876], ["Si", 0.6667, 0.8333, 0.3876], ["Si", 0.5, 1.0, 0.3876], ["Si", 0.6667, 0.3333, 0.3876], ["Si", 0.8333, 0.6667, 0.3876], ["Si", 0.8333, 0.1667, 0.3876], ["C", 0.1667, 0.6667, 0.3735], ["C", 0.3333, 0.0, 0.3735], ["C", 0.1667, 0.1667, 0.3735], ["C", 0.3333, 0.5, 0.3735], ["C", 0.5, 0.8333, 0.3735], ["C", 0.5, 0.3333, 0.3735], ["C", 0.6667, 0.6667, 0.3735], ["C", 0.8333, 0.0, 0.3735], ["C", 0.6667, 0.1667, 0.3735], ["C", 0.8333, 0.5, 0.3735], ["C", 0.0, 0.8333, 0.3735], ["C", 0.0, 0.3333, 0.3735], ["H", 0.1667, 0.6667, 0.3495], ["H", 0.3333, 0.0, 0.3495], ["H", 0.1667, 0.1667, 0.3495], ["H", 0.3333, 0.5, 0.3495], ["H", 0.5, 0.8333, 0.3495], ["H", 0.5, 0.3333, 0.3495], ["H", 0.6667, 0.6667, 0.3495], ["H", 0.8333, 0.0, 0.3495], ["H", 0.6667, 0.1667, 0.3495], ["H", 0.8333, 0.5, 0.3495], ["H", 0.0, 0.8333, 0.3495], ["H", 0.0, 0.3333, 0.3495], ["Si", 0.998, 0.4976, 0.9985], ["Si", 0.1673, 0.8332, 0.9997], ["Si", 0.0003, 0.9976, 0.0007], ["Si", 0.1675, 0.3378, 0.0003], ["Si", 0.3384, 0.6688, 0.9998], ["Si", 0.3331, 0.1642, 0.002], ["Si", 0.4996, 0.4954, 0.0006], ["Si", 0.6678, 0.832, 0.9998], ["Si", 0.5047, 0.9978, 0.9998], ["Si", 0.6634, 0.3266, 0.0006], ["Si", 0.8323, 0.6677, 0.999], ["Si", 0.8308, 0.1706, 0.0], ["C", 0.1678, 0.6656, 0.0125], ["C", 0.3365, 0.9988, 0.0139], ["C", 0.1664, 0.1676, 0.0134], ["C", 0.3349, 0.5007, 0.0141], ["C", 0.5023, 0.8325, 0.0143], ["C", 0.4995, 0.3302, 0.0151], ["C", 0.6649, 0.6649, 0.0139], ["C", 0.834, 0.0013, 0.0128], ["C", 0.6652, 0.1643, 0.0153], ["C", 0.831, 0.4985, 0.0124], ["C", 0.0002, 0.8319, 0.0147], ["C", 0.0001, 0.3328, 0.0144], ["Si", 0.1667, 0.6663, 0.0555], ["Si", 0.3345, 0.9998, 0.0562], ["Si", 0.1661, 0.1668, 0.0562], ["Si", 0.3335, 0.5004, 0.0563], ["Si", 0.5004, 0.833, 0.0563], ["Si", 0.5002, 0.3326, 0.0568], ["Si", 0.6661, 0.6663, 0.0561], ["Si", 0.8334, 0.0002, 0.0558], ["Si", 0.6662, 0.1662, 0.0567], ["Si", 0.8329, 0.4998, 0.0555], ["Si", 0.9998, 0.8326, 0.0563], ["Si", 0.9999, 0.3331, 0.0562], ["C", 0.1667, 0.5, 0.0703], ["C", 0.3333, 0.8333, 0.0703], ["C", 0.1667, 1.0, 0.0703], ["C", 0.3333, 0.3333, 0.0703], ["C", 0.5, 0.6667, 0.0703], ["C", 0.5, 0.1667, 0.0703], ["C", 0.6667, 0.5, 0.0703], ["C", 0.8333, 0.8333, 0.0703], ["C", 0.6667, 1.0, 0.0703], ["C", 0.8333, 0.3333, 0.0703], ["C", 0.0, 0.6667, 0.0703], ["C", 0.0, 0.1667, 0.0703], ["Si", 0.1667, 0.5, 0.1126], ["Si", 0.3333, 0.8333, 0.1126], ["Si", 0.1667, 1.0, 0.1126], ["Si", 0.3333, 0.3333, 0.1126], ["Si", 0.5, 0.6667, 0.1126], ["Si", 0.5, 0.1667, 0.1126], ["Si", 0.6667, 0.5, 0.1126], ["Si", 0.8333, 0.8333, 0.1126], ["Si", 0.6667, 1.0, 0.1126], ["Si", 0.8333, 0.3333, 0.1126], ["Si", 0.0, 0.6667, 0.1126], ["Si", 0.0, 0.1667, 0.1126], ["C", 0.1667, 0.6667, 0.1267], ["C", 0.3333, 0.0, 0.1267], ["C", 0.1667, 0.1667, 0.1267], ["C", 0.3333, 0.5, 0.1267], ["C", 0.5, 0.8333, 0.1267], ["C", 0.5, 0.3333, 0.1267], ["C", 0.6667, 0.6667, 0.1267], ["C", 0.8333, 0.0, 0.1267], ["C", 0.6667, 0.1667, 0.1267], ["C", 0.8333, 0.5, 0.1267], ["C", 0.0, 0.8333, 0.1267], ["C", 0.0, 0.3333, 0.1267], ["Si", 0.1667, 0.6667, 0.1689], ["Si", 0.3333, 0.0, 0.1689], ["Si", 0.1667, 0.1667, 0.1689], ["Si", 0.3333, 0.5, 0.1689], ["Si", 0.5, 0.8333, 0.1689], ["Si", 0.5, 0.3333, 0.1689], ["Si", 0.6667, 0.6667, 0.1689], ["Si", 0.8333, 0.0, 0.1689], ["Si", 0.6667, 0.1667, 0.1689], ["Si", 0.8333, 0.5, 0.1689], ["Si", 0.0, 0.8333, 0.1689], ["Si", 0.0, 0.3333, 0.1689], ["C", 1.0, 0.5, 0.1828], ["C", 0.1667, 0.8333, 0.1828], ["C", 0.0, 0.0, 0.1828], ["C", 0.1667, 0.3333, 0.1828], ["C", 0.3333, 0.6667, 0.1828], ["C", 0.3333, 0.1667, 0.1828], ["C", 0.5, 0.5, 0.1828], ["C", 0.6667, 0.8333, 0.1828], ["C", 0.5, 1.0, 0.1828], ["C", 0.6667, 0.3333, 0.1828], ["C", 0.8333, 0.6667, 0.1828], ["C", 0.8333, 0.1667, 0.1828], ["Si", 1.0, 0.5, 0.2252], ["Si", 0.1667, 0.8333, 0.2252], ["Si", 0.0, 0.0, 0.2252], ["Si", 0.1667, 0.3333, 0.2252], ["Si", 0.3333, 0.6667, 0.2252], ["Si", 0.3333, 0.1667, 0.2252], ["Si", 0.5, 0.5, 0.2252], ["Si", 0.6667, 0.8333, 0.2252], ["Si", 0.5, 1.0, 0.2252], ["Si", 0.6667, 0.3333, 0.2252], ["Si", 0.8333, 0.6667, 0.2252], ["Si", 0.8333, 0.1667, 0.2252], ["C", 0.1667, 0.6667, 0.2393], ["C", 0.3333, 0.0, 0.2393], ["C", 0.1667, 0.1667, 0.2393], ["C", 0.3333, 0.5, 0.2393], ["C", 0.5, 0.8333, 0.2393], ["C", 0.5, 0.3333, 0.2393], ["C", 0.6667, 0.6667, 0.2393], ["C", 0.8333, 0.0, 0.2393], ["C", 0.6667, 0.1667, 0.2393], ["C", 0.8333, 0.5, 0.2393], ["C", 0.0, 0.8333, 0.2393], ["C", 0.0, 0.3333, 0.2393], ["H", 0.1667, 0.6667, 0.2632], ["H", 0.3333, 0.0, 0.2632], ["H", 0.1667, 0.1667, 0.2632], ["H", 0.3333, 0.5, 0.2632], ["H", 0.5, 0.8333, 0.2632], ["H", 0.5, 0.3333, 0.2632], ["H", 0.6667, 0.6667, 0.2632], ["H", 0.8333, 0.0, 0.2632], ["H", 0.6667, 0.1667, 0.2632], ["H", 0.8333, 0.5, 0.2632], ["H", 0.0, 0.8333, 0.2632], ["H", 0.0, 0.3333, 0.2632], ["Al", 0.9335, 0.1675, 0.8824], ["O", 0.0663, 0.4274, 0.7078], ["Al", 0.5909, 0.9944, 0.8886], ["O", 0.6744, 0.8378, 0.9621], ["Al", 0.7274, 0.4007, 0.7279], ["O", 0.4199, 0.5368, 0.9144], ["O", 0.4956, 0.3248, 0.9094], ["O", 0.3798, 0.8821, 0.7562], ["O", 0.4897, 0.5097, 0.7477], ["O", 0.3379, 0.5088, 0.6902], ["O", 0.4752, 0.8366, 0.6954], ["Al", 0.2183, 0.5137, 0.7792], ["O", 0.5207, 0.3549, 0.6853], ["Al", 0.6623, 0.5525, 0.6788], ["O", 0.2707, 0.0667, 0.7496], ["O", 0.7563, 0.0601, 0.868], ["O", 0.691, 0.3854, 0.8636], ["Be", 0.7515, 0.619, 0.8002], ["Al", 0.5542, 0.2289, 0.8839], ["Be", 0.6576, 0.1557, 0.9476], ["O", 0.4907, 0.0568, 0.8653], ["Al", 0.2087, 0.1918, 0.7551], ["O", 0.8974, 0.1253, 0.8178], ["O", 0.1416, 0.4857, 0.9164], ["Al", 0.2894, 0.5196, 0.9397], ["O", 0.1709, 0.8687, 0.6512], ["Al", 0.1365, 0.5039, 0.8774], ["O", 0.0049, 0.9867, 0.9632], ["O", 0.5802, 0.8947, 0.8081], ["O", 0.6285, 0.2904, 0.9639], ["O", 0.9931, 0.4814, 0.9629], ["O", 0.187, 0.3506, 0.6502], ["O", 0.6721, 0.8505, 0.6509], ["O", 0.289, 0.8177, 0.8405], ["O", 0.8186, 0.1969, 0.9642], ["O", 0.0827, 0.3682, 0.8024], ["O", 0.8722, 0.8534, 0.9081], ["O", 0.204, 0.6895, 0.6897], ["O", 0.4229, 0.2765, 0.8479], ["Al", 0.0367, 0.9477, 0.8889], ["O", 0.3441, 0.2862, 0.7851], ["O", 0.0812, 0.5631, 0.7697], ["O", 0.8645, 0.3731, 0.8186], ["Be", 0.1337, 0.7566, 0.8545], ["Al", 0.1721, 0.5137, 0.6731], ["O", 0.373, 0.0526, 0.809], ["O", 0.3958, 0.0587, 0.6951], ["O", 0.373, 0.6436, 0.7992], ["O", 0.3696, 0.68, 0.9627], ["Al", 0.2933, 0.9537, 0.7755], ["O", 0.8298, 0.1629, 0.6491], ["O", 0.8271, 0.6879, 0.9634], ["O", 0.5228, 0.8347, 0.912], ["Al", 0.4458, 0.8015, 0.734], ["O", 0.0439, 0.8338, 0.8602], ["O", 0.3448, 0.6657, 0.6481], ["O", 0.8497, 0.736, 0.7771], ["O", 0.9921, 0.4649, 0.651], ["Al", 0.4982, 0.7017, 0.6747], ["O", 0.8875, 0.2522, 0.758], ["Be", 0.0453, 0.8997, 0.6667], ["Be", 0.9646, 0.3029, 0.8288], ["O", 0.7858, 0.305, 0.7012], ["Al", 0.9767, 0.6742, 0.7661], ["Al", 0.3166, 0.1799, 0.8175], ["Al", 0.5774, 0.4488, 0.8434], ["Al", 0.133, 0.6062, 0.7256], ["O", 0.593, 0.5014, 0.8043], ["O", 0.6126, 0.6701, 0.6991], ["O", 0.9868, 0.9982, 0.6488], ["Al", 0.9877, 0.1981, 0.782], ["Be", 0.5203, 0.779, 0.7845], ["O", 0.4873, 0.4644, 0.9648], ["Al", 0.4028, 0.7395, 0.8341], ["Be", 0.524, 0.8424, 0.9473], ["O", 0.8237, 0.4812, 0.7627], ["O", 0.3438, 0.1954, 0.6482], ["O", 0.2887, 0.2654, 0.715], ["Be", 0.5947, 0.6634, 0.7347], ["O", 0.5, 0.5182, 0.6488], ["O", 0.1251, 0.0676, 0.8162], ["O", 0.9508, 0.199, 0.9189], ["Al", 0.994, 0.9176, 0.7909], ["Al", 0.4034, 0.1795, 0.7232], ["O", 0.2992, 0.6116, 0.7399], ["O", 0.5335, 0.9928, 0.9632], ["Al", 0.9089, 0.2553, 0.7177], ["Al", 0.8427, 0.0133, 0.6691], ["Al", 0.489, 0.3162, 0.9483], ["O", 0.6268, 0.1512, 0.9124], ["O", 0.1747, 0.8547, 0.964], ["Al", 0.9968, 0.3394, 0.9427], ["O", 0.561, 0.5586, 0.8709], ["O", 0.5815, 0.7837, 0.7523], ["Al", 0.9129, 0.4018, 0.7809], ["O", 0.0362, 0.6993, 0.7294], ["O", 0.1827, 0.3513, 0.7554], ["Be", 0.488, 0.4255, 0.7769], ["O", 0.6762, 0.3061, 0.6482], ["O", 0.861, 0.8828, 0.8273], ["O", 0.9601, 0.8447, 0.6933], ["O", 0.8302, 0.6192, 0.8307], ["Al", 0.7233, 0.9505, 0.8342], ["O", 0.0216, 0.0672, 0.766], ["O", 0.1076, 0.8357, 0.7856], ["O", 0.1689, 0.3627, 0.9632], ["Al", 0.321, 0.4525, 0.7283], ["Al", 0.4982, 0.1882, 0.6664], ["Be", 0.9007, 0.7744, 0.8434], ["O", 0.4766, 0.0102, 0.6484], ["Al", 0.8333, 0.8357, 0.945], ["Al", 0.1748, 0.0003, 0.947], ["O", 0.013, 0.3329, 0.8621], ["Al", 0.3497, 0.3541, 0.6724], ["O", 0.025, 0.0829, 0.8685], ["O", 0.5646, 0.8127, 0.8577], ["Be", 0.8225, 0.3193, 0.6657], ["Be", 0.4872, 0.458, 0.898], ["Be", 0.9985, 0.057, 0.8349], ["Be", 0.9278, 0.7081, 0.7079], ["Al", 0.4867, 0.6759, 0.8857], ["O", 0.8839, 0.0966, 0.7029], ["O", 0.3279, 0.1623, 0.964], ["O", 0.0416, 0.5902, 0.8625], ["O", 0.3158, 0.6031, 0.8642], ["Al", 0.3373, 0.8767, 0.6781], ["O", 0.5613, 0.2814, 0.7423], ["O", 0.1905, 0.0176, 0.91], ["O", 0.7926, 0.6313, 0.6492], ["Al", 0.8637, 0.4849, 0.8472], ["O", 0.7805, 0.5597, 0.7073], ["Be", 0.3915, 0.9848, 0.838]]}, "definitions": "The barrier for holes is the channel's valence edge less the insulator's, and that for electrons is the insulator's conduction edge less the channel's. By our own rule, the glass's valence edge passes over one filled level for every 20 anions, which in oxides usually puts it 0.2 to 0.7 eV under the highest, and with nitrogen can put it further. Its conduction edge passes over up to as many empty levels that are spread over fewer than ten atoms.", "run_times": ["r²SCAN and HSE06 on the channel's crystal (8 atoms): 8 s on 16 vCPUs (Intel Xeon).", "melt, quench and vibrations of the glass with PET-MAD, 6 runs (134 atoms): 1,750 to 2,989 s each on 4 vCPUs (AMD EPYC, Intel Xeon).", "r²SCAN relaxation of the glass in the DFT code, 6 runs (134 atoms): 201 to 443 s each on 16 vCPUs (AMD EPYC, Intel Xeon).", "levels of the glass in the DFT code, once with HSE06 and twice with dielectric-dependent PBE0, 6 runs (134 atoms): 182 to 799 s each on 16 vCPUs (AMD EPYC, Intel Xeon).", "melt and quench of the insulator on the channel with PET-MAD, 10 runs (300 atoms): 717 to 1,975 s each on 16 vCPUs (AMD EPYC, Intel Xeon).", "r²SCAN relaxation of the stack in the DFT code, 10 runs (396 atoms): 125 to 589 s each on 16 vCPUs (AMD EPYC, Intel Xeon)."]}